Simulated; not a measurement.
{"formula": "C32H28N2S4", "space_group": "P-1", "property": "orbital make-up of the electronic states", "method": {"name": "r²SCAN+rVV10, with Löwdin's projections of the states", "program": "our DFT code", "known_error": "In our tests on 61 crystals, our DFT code and VASP agreed within 0.05 eV on a centre and 1 point on a share nine times in ten, but another choice of orbitals often changes a share by 10 to 60% of itself, and typically moves a centre by 0.1 eV, or by 0.3 for an early metal's d and 0.7 for a metal's p."}, "notes": ["Our DFT code projects the states on free atoms' orbitals, made orthogonal by Löwdin's method, and our own script averages over energy, so counts and shares are approximate.", "A shell's centre is the mean energy of the middle 80% of its filled states, over all its element's atoms, and its marks are the means around their 10% and 90% points. Its count includes its share of the bonds, so a formally empty shell has one too.", "Energies are from the valence-band top, and states are counted down to −12 eV. A shell may have gaps between its marks, so its centre is a mean and needn't be a level. Weight in a distant band can pull a mark far out, and the centre too.", "The shares of the highest filled and the lowest empty state are means over any states that are degenerate with them. Those within 0.3 eV can differ, since a flatter band nearby can outweigh that state.", "The rest of the states lies in shells that aren't named, such as most elements' outer s, or in no orbital, as between the atoms.", "The remaining notes are on the crystal's structure and ground state.", "In a crystal of molecules, the gap in r²SCAN+rVV10 was typically 35 to 45% narrower than by G₀W₀ in our tests."], "caution": "Some of these results are doubtful; see the notes after them.", "values": {"filled_shells": {"C 2p": {"electrons_per_atom": 2.8, "centre_eV": -5.11, "lower_mark_eV": -9.6, "upper_mark_eV": -1.5}, "H 1s": {"electrons_per_atom": 0.7, "centre_eV": -6.06, "lower_mark_eV": -10.2, "upper_mark_eV": -3.2}, "N 2p": {"electrons_per_atom": 3.5, "centre_eV": -4.09, "lower_mark_eV": -9.5, "upper_mark_eV": -1.2}, "S 3p": {"electrons_per_atom": 4.0, "centre_eV": -2.72, "lower_mark_eV": -6.7, "upper_mark_eV": -0.1}}, "shares_within_0.3_eV_of_the_valence_band_top_percent": {"S 3p": 59, "C 2p": 34, "H 1s": 3, "N 2p": 1, "the rest": 2}, "shares_within_0.3_eV_of_the_conduction_band_bottom_percent": {"N 2p": 46, "C 2p": 41, "S 3p": 5, "H 1s": 3, "the rest": 5}, "shares_of_the_highest_filled_state_percent": {"S 3p": 53, "C 2p": 37, "H 1s": 5, "N 2p": 2, "the rest": 2}, "shares_of_the_lowest_empty_state_percent": {"N 2p": 49, "C 2p": 39, "H 1s": 4, "S 3p": 3, "the rest": 5}}, "structure": {"cell": {"a": 6.329, "b": 9.565, "c": 11.847, "alpha": 90.08, "beta": 103.27, "gamma": 106.97}, "sites": [["C", "2i", 0.0109, 0.189, 0.2504], ["C", "2i", 0.0529, 0.4289, 0.3342], ["C", "2i", 0.1397, 0.3355, 0.2813], ["C", "2i", 0.1616, 0.6216, 0.6427], ["C", "2i", 0.1692, 0.1932, 0.5679], ["C", "2i", 0.2041, 0.8615, 0.726], ["C", "2i", 0.2095, 0.2602, 0.6779], ["C", "2i", 0.2564, 0.163, 0.0896], ["C", "2i", 0.2891, 0.7675, 0.6729], ["C", "2i", 0.3389, 0.6915, 0.0087], ["C", "2i", 0.3375, 0.1471, 0.5356], ["C", "2i", 0.3861, 0.0783, 0.0427], ["C", "2i", 0.4111, 0.7637, 0.2754], ["C", "2i", 0.4207, 0.2837, 0.7565], ["C", "2i", 0.4265, 0.8536, 0.003], ["C", "2i", 0.454, 0.8319, 0.3856], ["H", "2i", 0.0061, 0.1763, 0.507], ["H", "2i", 0.0778, 0.2945, 0.704], ["H", "2i", 0.1567, 0.5414, 0.3592], ["H", "2i", 0.1281, 0.1849, 0.0183], ["H", "2i", 0.1751, 0.6632, 0.0319], ["H", "2i", 0.2273, 0.5482, 0.6009], ["H", "2i", 0.2487, 0.7498, 0.2147], ["H", "2i", 0.3048, 0.9749, 0.7497], ["H", "2i", 0.3084, 0.3778, 0.2658], ["H", "2i", 0.3155, 0.6323, 0.9256], ["H", "2i", 0.3039, 0.0945, 0.4496], ["H", "2i", 0.3223, 0.8685, 0.4095], ["H", "2i", 0.3707, 0.2676, 0.1323], ["H", "2i", 0.457, 0.8093, 0.6564], ["N", "2i", 0.317, 0.9333, 0.0451], ["S", "2i", 0.1091, 0.0568, 0.1912], ["S", "2i", 0.4605, 0.3804, 0.8904]], "relaxed_in": "r²SCAN+rVV10", "starting_structure": "a measured one from the Crystallography Open Database"}, "ground_state": {"method": "r²SCAN+rVV10", "program": "our DFT code", "energy_above_hull_meV_per_atom": 180, "magnetic_order": "none"}, "notes_on_the_results": {"notes": ["What a shell has below the lowest energy that is counted, as in the 2s bands of N, O and F, is left out, so its count can be short. That limit may run through a band here, so the marks and centres of H 1s may depend on it."]}, "run_times": {"this_property": ["Our DFT code, r²SCAN+rVV10 single point with density of states (66 atoms, 45 k-points, 300-point k-mesh for the density of states): 98 s on 16 vCPUs (AMD EPYC)."]}}